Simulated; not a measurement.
{"formula": "CrZrSnO6", "space_group": "P4_2nm", "property": "lattice thermal conductivity", "of": {"temperature_K": 300}, "method": {"name": "the phonons' Boltzmann equation with three-phonon, four-phonon and isotope scattering but none by spins, and wave-like tunnelling between branches, on forces from r²SCAN+U", "program": "The DFT code, phono3py 4.13 and FourPhonon 1.3, with our own scripts for the force constants", "known_error": "In our test of r²SCAN near 300 K on 44 crystals that are bonded in three dimensions, it lay typically 13% above single crystals' measured values and 50% above polycrystals', and one in ten was off by a factor of 2. None of those was a metal or a magnet, or held hydrogen."}, "notes": ["The crystal is taken as perfectly ordered, and any mixing of its elements on one kind of site, as in a solid solution, would usually lower the conductivity, and greatly if their masses differ widely.", "The conductivity is a mean over directions, for the perfect lattice as it is at 0 K, whether or not that survives to this temperature.", "The force constants were fitted to the forces in 40 randomly displaced supercells, with Born charges found by perturbation theory with PBEsol+U, on the crystal as relaxed in that, with a U of 2.8 eV on Cr.", "The forces are those of the antiferromagnetic state that was calculated, at 0 K. Heat that the spins carry is left out, and so is their scattering of phonons. That scattering would lower the lattice's part, above all where the spins are disordered. In our test at 300 K, MnF₂, MnO and MnTe, and NiO and Fe₂O₃ with a U, came out at 0.7 to 1.4 times their measured conductivities, but Cr₂O₃ at 3.4 times.", "The strongest bonds set the cubic forces' share, which says little of a loosely held atom.", "The carriers' medians are weighted by the heat that each mode carries, and that of the free path needn't be the product of the other two. These medians follow whichever modes still carry the heat, so more scattering can raise them.", "Branches are counted from the lowest at each wavevector.", "The phonons' mesh has 405 wavevectors, and a listed mode's share of the heat is that of all its equivalent wavevectors together. The modes nearest Γ also stand for the longer waves that the mesh misses, so their shares, and those of the lowest frequencies, depend on the mesh.", "Tunnelling between branches is in the conductivity, and is left out of the shares of the heat and of the medians.", "The heat capacity and the diffusivity too are the vibrations' alone.", "Wavevectors q are in the reciprocal axes of the conventional cell.", "The values leave out spin–orbit coupling.", "The remaining notes are on the crystal's structure and ground state.", "r²SCAN+U can choose the wrong magnetic order, or give one to a crystal that really has none."], "values": {"conductivity_W_per_m_K": 8.7, "conductivity_by_axis_W_per_m_K": {"a": 9.4, "b": 9.4, "c": 7.3}, "isotopically_pure_conductivity_W_per_m_K": 8.9, "conductivity_in_100_nm_grains_W_per_m_K": 6.1, "conductivity_by_axis_within_one_100_nm_grain_W_per_m_K": {"a": 6.8, "b": 6.8, "c": 4.8}, "frequency_below_which_heat_is_carried_in_100_nm_grains_cm-1": {"50%": 100, "90%": 237}, "percent_of_heat_by_the_lowest_three_branches_in_100_nm_grains": 53, "lattice_thermal_diffusivity_mm2_per_s": 3.2, "isochoric_heat_capacity_MJ_per_m3_K": 2.73, "heat_carriers": {"median_free_path_nm": 27, "median_speed_km_per_s": 3.6, "median_lifetime_ps": 6.2, "percent_of_heat_capacity_that_carries_half_the_heat": 1.1}, "frequency_below_which_heat_is_carried_cm-1": {"50%": 84, "90%": 207}, "percent_of_heat_by_frequency_cm-1": {"0 to 50": 18, "50 to 100": 45, "100 to 150": 19, "150 to 200": 7, "200 to 250": 5, "250 to 300": 3, "over 300": 3}, "percent_of_heat_by_branch": {"1": 26, "2": 18, "3": 19, "4": 10, "5": 7, "6": 1, "7 to 54": 19}, "modes_that_carry_the_most_heat": [{"branch": 3, "at": "q = (1/9, 0, 0)", "equivalent_wavevectors": 4, "frequency_cm-1": 55, "speed_km_per_s": 6.8, "lifetime_ps": 23, "percent_of_heat": 5.0}, {"branch": 3, "at": "q = (0, 0, 1/5)", "equivalent_wavevectors": 2, "frequency_cm-1": 59, "speed_km_per_s": 8.3, "lifetime_ps": 36, "percent_of_heat": 4.9}, {"branch": 1, "at": "q = (1/9, 0, 1/5)", "equivalent_wavevectors": 8, "frequency_cm-1": 41, "speed_km_per_s": 3.7, "lifetime_ps": 41, "percent_of_heat": 4.4}, {"branch": 1, "at": "q = (1/9, 0, 0)", "equivalent_wavevectors": 4, "frequency_cm-1": 31, "speed_km_per_s": 3.8, "lifetime_ps": 61, "percent_of_heat": 4.2}, {"branch": 4, "at": "q = (1/9, 0, 1/5)", "equivalent_wavevectors": 8, "frequency_cm-1": 79, "speed_km_per_s": 6.5, "lifetime_ps": 11, "percent_of_heat": 3.6}, {"branch": 2, "at": "q = (1/9, 0, 0)", "equivalent_wavevectors": 4, "frequency_cm-1": 47, "speed_km_per_s": 5.7, "lifetime_ps": 18, "percent_of_heat": 2.7}, {"branch": 2, "at": "q = (1/9, 0, 1/5)", "equivalent_wavevectors": 8, "frequency_cm-1": 52, "speed_km_per_s": 4.9, "lifetime_ps": 13, "percent_of_heat": 2.4}, {"branch": 2, "at": "q = (1/9, 1/9, 1/5)", "equivalent_wavevectors": 8, "frequency_cm-1": 60, "speed_km_per_s": 4.5, "lifetime_ps": 17, "percent_of_heat": 2.3}], "heat_capacity_weighted_anharmonic_linewidth_percent_of_frequency": 2.1, "cubic_forces_at_classical_thermal_displacements_percent_of_harmonic": 14, "four_phonon_percent_of_heat_carrying_phonons_scattering": 4, "tunnelling_percent_of_conductivity": 7}, "structure": {"cell": {"a": 4.687, "c": 9.4}, "sites": [["Cr", "2a", 0, 0, 0], ["Zr", "2a", 0, 0, 0.3301], ["Sn", "2a", 0, 0, 0.6668], ["O", "4c", 0.1878, 0.1878, 0.8427], ["O", "4c", 0.1925, 0.1925, 0.1573], ["O", "4c", 0.2126, 0.2126, 0.5017]], "relaxed_in": "r²SCAN+U (U = 1 eV on Cr)", "starting_structure": "a calculated one from the Alexandria database"}, "ground_state": {"method": "r²SCAN+U", "program": "dft", "energy_above_hull_meV_per_atom": 109, "magnetic_order": "antiferromagnetic"}, "notes_on_the_results": {"notes": ["The conductivity would be 4% higher without four-phonon scattering, and unchanged in the relaxation-time approximation.", "Our own correction for the longest sound waves, which phono3py's mesh samples poorly, gives 13% of the conductivity.", "The grains' walls are taken to scatter every phonon. The conductivity in grains includes 0.60 W/(m K) of tunnelling, which was calculated again with the walls' scattering added to the modes' widths. The values by axis within one grain include tunnelling.", "Tunnelling isn't calculated again for the mean values without four-phonon scattering and with one isotope of each element, but is held at 0.60 W/(m K).", "By the fitted force constants, the lowest optical mode at Γ is 76 cm⁻¹, moving the atoms mostly perpendicular to c, with 64% of its kinetic energy on Zr and 26% on Sn; and the lowest mode of the waves that double the cell, at Z, is 46 cm⁻¹, moving the atoms mostly perpendicular to c, with 48% of its kinetic energy on Zr, 28% on Sn, 12% on Cr and 11% on O. A mode can be low because its atoms are heavy, so these shares needn't show which atom is held most loosely.", "A separate calculation of its harmonic spectrum, by frozen waves, found no imaginary mode at its own wavevectors.", "The remaining notes are on the crystal's structure and ground state.", "In our tests on oxides of tetravalent or pentavalent Cr, so narrow a gap in r²SCAN with a U was typically a quarter of HSE06's. So it may be several times too narrow, though the only one that we could set against measurement was too wide."]}, "run_times": {"this_property": ["Drawing of randomly displaced supercells: 4 s on 4 vCPUs (AMD EPYC).", "r²SCAN+U single point, 44 runs (spin-polarised): from 79 s (144 atoms, 4 k-points) to 8.4 min (180 atoms, 12 k-points) on 16 vCPUs (AMD EPYC), summing to 2.0 h.", "PBEsol+U single point, 2 runs (36 atoms, 32 k-points, spin-polarised): 31 to 43 s each on 4 vCPUs (AMD EPYC).", "PBEsol+U single point, 2 runs (36 atoms, spin-polarised): 20 s (128 k-points) and 23 s (100 k-points) on 16 vCPUs (AMD EPYC).", "PBEsol+U search for the lowest filling of the orbitals (36 atoms, 9 k-points, spin-polarised, light settings): 2.0 min on 4 vCPUs (AMD EPYC).", "PBEsol+U relaxation (36 atoms, 75 k-points, spin-polarised, 5 steps): 24 s on 16 vCPUs (AMD EPYC).", "PBEsol+U single point with band energies, 2 runs (36 atoms, 100 k-points, spin-polarised): 28 s (bands at 10 k-points) and 40 s (bands at 35 k-points) on 16 vCPUs (AMD EPYC).", "PBEsol+U DFPT permittivity and Born charges with their ground state (36 atoms, 75 k-points, further k-points of its own for the field's response, spin-polarised): 85 s on 16 vCPUs (AMD EPYC).", "phono3py and FourPhonon, phonon Boltzmann transport with three-phonon scattering and randomly sampled four-phonon processes, after a fit of force constants to given forces (18 atoms, 405 three-phonon q-points): 4.0 min on 16 vCPUs (AMD EPYC).", "Together these used 35 vCPU-hours."]}}